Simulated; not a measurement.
{"formula": "Ca3Sb2Te2S4", "space_group": "R-3m", "property": "Bader charges", "method": {"name": "r²SCAN+rVV10, with Bader's analysis of the density", "program": "our DFT code", "known_error": "In our tests on over 100 crystals, our DFT code's and VASP's mean charges of an element differed by 0.01 e in the median, and by about 0.3 e at most, in perchlorates, where our DFT code's match a calculation with all the electrons."}, "notes": ["Sites are numbered by element in the order of the structure's list, and are given only where an element's atoms differ by 0.05 e or more.", "A Bader charge is not an oxidation state: in a salt it's usually smaller, and in an alloy it also counts how the atoms share the space.", "Our own script averages the atoms' charges, and gives any maximum of the density on a bond between two like atoms of a non-metal or metalloid to those atoms.", "The values leave out spin–orbit coupling.", "The remaining notes are on the crystal's structure and ground state.", "The gap in r²SCAN+rVV10 is typically 20 to 30% too narrow, by our tests.", "With spin–orbit coupling a gap in r²SCAN+rVV10 is usually too narrow, so it needn't be nearer the real one than the gap without."], "caution": "The crystal's structure or ground state is in some doubt; see the notes after the results.", "structure": {"cell": {"a": 4.083, "c": 60.004}, "sites": [["Ca", "3a", 0, 0, 0], ["Ca", "6c", 0, 0, 0.2794], ["Sb", "6c", 0, 0, 0.4433], ["Te", "6c", 0, 0, 0.1939], ["S", "6c", 0, 0, 0.0804], ["S", "6c", 0, 0, 0.3603]], "relaxed_in": "r²SCAN+rVV10", "starting_structure": "a calculated one, made by putting other elements into a structure from the Materials Project or the Crystallography Open Database and relaxing it with the learned potential PET-OMat"}, "values": {"mean_charges_e": {"Ca": 1.52, "Sb": 0.84, "Te": -0.38, "S": -1.37}, "charges_of_unlike_sites_e": {"S1": -1.22, "S2": -1.52}, "mean_basin_volumes_Å3": {"Ca": 13.4, "Sb": 23.3, "Te": 38.5, "S": 31.2}}, "ground_state": {"method": "r²SCAN+rVV10", "program": "our DFT code", "energy_above_hull_meV_per_atom": 31, "magnetic_order": "none"}, "notes_on_the_results": {"notes": ["The remaining notes are on the crystal's structure and ground state.", "The crystal's relaxation moved far from the starting structure."]}, "run_times": {"this_property": ["Our DFT code, r²SCAN+rVV10 single point with Bader charges (11 atoms, 169 k-points): 23 s on 4 vCPUs (AMD EPYC)."]}}